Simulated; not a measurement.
{"subject": "Diffusion of one B adatom on Mg(0001)", "series": ["Adatoms on Mg(0001), in which the adatom changes", "B adatoms on metals' close-packed faces, in which the substrate's metal changes"], "substrate": "The cell has Mg₆₄ and one adatom, in 12.71 × 12.71 Å at 60°, and is 23.2 Å high. It was cut from the hcp crystal (a = 3.177 Å in r²SCAN+rVV10, and r²SCAN+rVV10's c/a of 1.618), with close-packed rows along x, and its lowest 32 atoms are held. The clean slab was relaxed in each semilocal method, also from one random shake, which found nothing lower by over 0.02 eV. No other reconstruction was tried, whatever the real face does.", "method": {"r²SCAN+rVV10": "Plane-wave PAW in the DFT code, with a cutoff of 450 eV (the middle of a smooth one), 3 × 3 k-points centred on Γ, Gaussian smearing of 0.15 eV extrapolated to zero, and a dipole correction. Sites and saddles were run without spin, unless a test of each found a lower magnetic state. Each site and saddle is converged to 0.03 eV/Å on DFT's own forces, and each saddle's DFT curvature along its path is negative or nearly zero, unless a doubt says otherwise. Forces had an SCF tolerance of 1e-6 eV an atom, which is looser than the default. Each energy had the default, and the program's search for lower electronic states.", "PBEsol": "Converged in the same way at its own lattice constant (-0.0%), with a cutoff of 420 eV. Its points began at r²SCAN+rVV10's, and it had no search of its own for other sites or paths.", "RPBE": "Converged in the same way at its own lattice constant (+1.7%), with a cutoff of 420 eV. Its points began at r²SCAN+rVV10's, and it had no search of its own for other sites or paths.", "search": "The learned potential PET-MAD-S v1.6.0, corrected to this case's 4 r²SCAN+rVV10 points, proposed the structures. From 6 unlike places it found 0 sites and traced 0 paths between sites. Exchange with the surface's atoms isn't covered. Every energy here is DFT's, but which sites a saddle joins, and the stability of each point in other directions, rest on that corrected potential.", "left_out": "The energies have no zero-point or thermal part, and no spin–orbit coupling. The cell is neutral, and the surface has no defects but those named."}, "known_errors": ["Against 87 measured barriers on flat faces, mostly of metals, r²SCAN+rVV10's median error is 26% (0.08 eV), more often too high than too low, which misses our mark of 20%. Between cases that share an adatom or a substrate and differ by over 0.1 eV, it has the right order in 169 of 186 pairs, with a mean error of 47% of the mean difference. The measurements have errors too, and those of different laboratories sometimes differ severalfold. On the 67 that all three have, the median errors are 25% in r²SCAN+rVV10, 26% in PBEsol and 19% in RPBE.", "Against 26 measured adsorption energies of metal atoms, nearly all on metals, r²SCAN+rVV10's median error is 26% (0.53 eV; always guessing the measured median gives 15%), and it binds too strongly in 21. That misses our mark of 10%.", "A harder search from other starts, begun on another potential, was made for 24 random cases of this sort. It changed none of 31 barriers by over 0.03 eV, and 2 more had a value in only one of the searches. Rearranged structures are only met by chance, and it met one over 0.1 eV below the usual search's lowest in 1 of those cases. In one its lowest site was 1.6 eV (20%) higher.", "In 15 random cases on flat metals, two more layers with a finer k-mesh and more vacuum changed barriers by a mean of 0.01 eV (2% of their mean size) and at most 0.03 eV, and adsorption energies by a mean of 0.04 eV (1% or less of their mean size) and at most 0.14 eV. In 1 case the larger cell gave no barrier. In one more the two cells' lowest sites were unlike structures, 2.8 eV apart.", "In 11 random cases on flat metals, a wider cell changed barriers by a mean of 0.01 eV (3% of their mean size) and at most 0.07 eV, and adsorption energies by a mean of 0.04 eV (1% of their mean size) and at most 0.11 eV. In one more the two cells' lowest sites were unlike structures, 1.1 eV apart."], "meanings": "An adsorption energy is from the clean slab and the free atom, and is negative where the atom binds. A barrier for hopping is the highest saddle on the lowest route that was found from the adatom's lowest site to a copy of it, less that site's energy. A structure counts as rearranged, and not as a site, if an atom of the slab has left its place, or if the adatom lies over 2 Å below where it would touch the slab from above (by covalent radii).", "energies_eV": {"adsorption energy in the rearranged structure": {"r²SCAN+rVV10": -4.943, "PBEsol": -5.303, "RPBE": -4.559}}, "not_found": ["r²SCAN+rVV10 has no barrier for hopping in the easiest direction, as the starts that were followed sank or reacted on the learned potential. That is no proof that DFT has no site on the surface."], "agreement_between_methods": ["They agree on the sign of each energy that more than one of them gives."], "sites_and_saddles_in_r²SCAN+rVV10": {"rearranged structure": {"place": "beneath the surface", "nearest_neighbours_A": "3 Mg at 2.28, 3 Mg at 2.33", "height_over_the_clean_slab's_outermost_atom_A": -1.2, "most_displaced_atom_of_the_slab": "Mg, by 0.10 Å", "adatom's_Hirshfeld_moment_muB": 0.0, "change_in_the_work_function_eV": -0.06, "atoms_around_the_adatom_A": "B 0.00 0.00 0.00; Mg -1.68 0.97 1.21; Mg 1.67 0.97 1.21; Mg 0.00 -1.93 1.21; Mg 1.59 -0.92 -1.42; Mg 0.00 1.84 -1.42; Mg -1.60 -0.92 -1.42; Mg 0.00 3.73 1.20; Mg 3.23 -1.87 1.20; Mg -3.23 -1.87 1.20; Mg 0.00 -3.73 -1.46; Mg 3.23 1.87 -1.47; Mg -3.23 1.87 -1.46"}}, "clean_surface": {"work_function_eV": {"r²SCAN+rVV10": 3.96, "PBEsol": 3.86, "RPBE": 3.73}}, "free_atom": {"moment_muB": {"r²SCAN+rVV10": 1.0, "PBEsol": 1.0, "RPBE": 1.0}}, "run_times": ["r²SCAN+rVV10 relaxation of a bulk metal in the DFT code (2 atoms): 15 s on 8 vCPUs (AMD EPYC).", "r²SCAN+rVV10 relaxation of a clean slab (64 atoms): 142 s on 16 vCPUs (AMD EPYC).", "search for sites and paths on the learned potential PET-MAD-S v1.6.0 (65 atoms): 62 s on 8 vCPUs (Intel Xeon).", "r²SCAN+rVV10 single points that steer the search in the DFT code (65 atoms): 12 s on one H100.", "search for sites and paths on the learned potential PET-MAD-S v1.6.0, corrected to the DFT points so far, 2 runs (65 atoms): 63 to 71 s each on 8 vCPUs (AMD EPYC, Intel Xeon).", "r²SCAN+rVV10 points that settle a minimum, and its search for lower states, in the DFT code (65 atoms): 29 s on one H100.", "r²SCAN+rVV10 single point of a clean slab, with the search for lower states, in the DFT code (64 atoms): 157 s on 16 vCPUs (AMD EPYC).", "r²SCAN+rVV10 states of a free atom in the DFT code (1 atoms): 117 s on 8 vCPUs (AMD EPYC).", "PBEsol relaxation of a bulk metal in the DFT code (2 atoms): 7 s on 8 vCPUs (AMD EPYC).", "PBEsol relaxation of a clean slab, 2 runs (64 atoms): 26 to 138 s each on 16 vCPUs (AMD EPYC, Intel Xeon).", "PBEsol single point of a clean slab, with the search for lower states, in the DFT code (64 atoms): 162 s on 16 vCPUs (Intel Xeon).", "PBEsol states of a free atom in the DFT code (1 atoms): 43 s on 8 vCPUs (AMD EPYC).", "PBEsol points that settle a minimum, and its search for lower states, in the DFT code (65 atoms): 24 s on one H100.", "RPBE relaxation of a bulk metal in the DFT code (2 atoms): 7 s on 8 vCPUs (AMD EPYC).", "RPBE relaxation of a clean slab, 2 runs (64 atoms): 17 to 274 s each on 16 vCPUs (AMD EPYC, Intel Xeon).", "RPBE single point of a clean slab, with the search for lower states, in the DFT code (64 atoms): 136 s on 16 vCPUs (AMD EPYC).", "RPBE states of a free atom in the DFT code (1 atoms): 189 s on 8 vCPUs (Intel Xeon).", "RPBE points that settle a minimum, and its search for lower states, in the DFT code (65 atoms): 23 s on one H100."]}